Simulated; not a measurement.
{"formula": "Bi3In4S10", "space_group": "P-1", "property": "relaxed structure and formation energy", "method": {"name": "r²SCAN", "program": "dft", "known_error": "On compounds other than oxides and halides in our tests, it missed measured formation enthalpies by 0.06 eV per atom and volumes by 1.6% on average. Its competing phases and elements may have used any of our builds. Put on one zero, their energies agreed within 0.13 meV per atom in nine of ten, but about one magnetic run in fifty ended in another state."}, "notes": ["The values with spin–orbit coupling rest on a further run, with no atom moved. All the others leave it out. In our tests on four compounds of Pb, formation energies lay 0.12 eV per atom below measured enthalpies on average without the coupling, and 0.03 below with it.", "The hull is built from a list of measured and predicted phases of these elements, in the same method. Most of those were relaxed by a learned potential and then loosely by DFT, which in a few left the potential's cell as it was.", "Without spin–orbit coupling, which lowers free atoms of Tl, Pb, Bi and Po, the cohesive energy is too high.", "A label such as Bi1 counts that element's sites, in the structure's order.", "Without spin–orbit coupling, the gap in r²SCAN of a compound of Pb, Bi or Po can be far wider than the real one, as it is in PbTe and Bi₂Te₃.", "With spin–orbit coupling a gap in r²SCAN is usually too narrow, so it needn't be nearer the real one than the gap without."], "caution": "Some of these results are doubtful; see the notes after them.", "values": {"formation_energy_eV_per_atom": -0.615, "energy_above_hull_meV_per_atom": 9, "cohesive_energy_eV_per_atom": 3.32, "band_gap_eV": 1.28, "gap_is_direct": false, "least_direct_gap_eV": 1.61, "density_g_per_cm3": 5.85, "volume_Å3_per_atom": 23.5, "magnetic_order": "none", "formation_energy_with_spin_orbit_eV_per_atom": -0.567, "band_gap_with_spin_orbit_eV": 1.0, "least_direct_gap_with_spin_orbit_eV": 1.29, "dimensions_of_bonding": 3, "is_polar": false, "nearest_neighbours_Å": {"In–S": 2.53, "Bi–S": 2.58}, "neighbours": {"Bi1": "5 S (2 at 2.60 to 2.71 and 3 at 3.18 to 3.42 Å, the nearest two 88° apart) and 1 Bi at 3.11 Å [2 more S at 3.61 to 3.63 Å]", "Bi2": "8 S (3 at 2.66 to 2.74 and 5 at 3.19 to 3.33 Å)", "Bi3 and Bi6": "7 S at 2.71 to 3.24 Å [1 more S at 3.71 to 3.73 Å]", "Bi4": "4 S (2 at 2.58 to 2.70 and 2 at 3.20 to 3.27 Å, the nearest two 87° apart) and 1 Bi at 3.11 Å [BiS₄, all to one side, with angles of 74 to 153°; 1 more S at 3.44 Å]", "Bi5": "8 S (3 at 2.67, 2 at 3.17 and 3 at 3.42 Å)", "In1, In2, In3, In4, In5 and In8": "6 S at 2.53 to 2.84 Å [InS₆ octahedron, angles 84 to 99°]", "In6": "6 S at 2.54 to 2.70 Å [InS₆ octahedron, angles 84 to 99°]", "In7": "6 S at 2.58 to 2.80 Å [InS₆ octahedron, angles 84 to 97°]", "S1 and S12": "2 Bi (1 at 2.58 to 2.60 and 1 at 3.33 to 3.42 Å) and 2 In at 2.61 to 2.62 Å", "S2 and S11": "3 Bi at 2.66 to 2.71 Å", "S3": "3 In (2 at 2.60 and 1 at 2.63 Å) and 1 Bi at 3.42 Å", "S4": "5 Bi (3 at 2.71 to 2.74 and 2 at 3.26 to 3.27 Å)", "S5 and S20": "4 In at 2.53 to 2.67 Å", "S6 and S16": "3 In at 2.57 to 2.70 Å and 2 Bi at 2.96 to 2.98 Å", "S7, S9, S14 and S15": "3 In at 2.56 to 2.68 Å and 2 Bi at 3.22 to 3.42 Å", "S8": "4 In at 2.67 to 2.84 Å and 2 Bi at 3.18 and 3.20 Å", "S10 and S19": "2 In at 2.64 to 2.65 Å and 3 Bi (1 at 2.71 and 2 at 3.17 to 3.19 Å)", "S13": "3 In (1 at 2.58, 1 at 2.59 and 1 at 2.63 Å)", "S17": "4 In at 2.62 to 2.80 Å", "S18": "3 Bi (1 at 2.67 and 2 at 2.72 Å)"}, "shortest_distances_of_other_pairs_Å": {"In–In": 3.79, "Bi–In": 3.96}, "lowest_mixture_of_other_formulas": [{"formula": "BiInS3", "space_group": "Pnma", "share_of_atoms": 0.784, "formation_energy_eV_per_atom": -0.603, "structure_is_by_analogy": true}, {"formula": "In2S3", "space_group": "I4_1/amd", "share_of_atoms": 0.196, "formation_energy_eV_per_atom": -0.767, "structure_is_from": "the Materials Project"}, {"formula": "Bi", "share_of_atoms": 0.02}], "energy_above_that_mixture_meV_per_atom": 9}, "structure": {"cell": {"a": 7.705, "b": 11.677, "c": 17.923, "alpha": 82.18, "beta": 89.96, "gamma": 89.96}, "sites": [["Bi", "2i", 0.0764, 0.247, 0.1163], ["Bi", "2i", 0.1242, 0.4443, 0.8117], ["Bi", "2i", 0.1271, 0.3099, 0.3659], ["Bi", "2i", 0.3276, 0.751, 0.8837], ["Bi", "2i", 0.3748, 0.5397, 0.1894], ["Bi", "2i", 0.3763, 0.6893, 0.6342], ["In", "2i", 0.1254, 0.0892, 0.7618], ["In", "2i", 0.125, 0.4026, 0.5798], ["In", "2i", 0.1248, 0.957, 0.4153], ["In", "2i", 0.1286, 0.8754, 0.0598], ["In", "2i", 0.3745, 0.0435, 0.5842], ["In", "2i", 0.375, 0.5993, 0.4199], ["In", "2i", 0.3759, 0.9161, 0.2372], ["In", "2i", 0.3786, 0.1277, 0.9457], ["S", "2i", 0.1198, 0.2622, 0.9715], ["S", "2i", 0.1198, 0.4789, 0.1022], ["S", "2i", 0.1225, 0.0453, 0.2725], ["S", "2i", 0.1244, 0.6678, 0.7405], ["S", "2i", 0.1252, 0.1859, 0.6188], ["S", "2i", 0.125, 0.6173, 0.5235], ["S", "2i", 0.1253, 0.8974, 0.5603], ["S", "2i", 0.1249, 0.9797, 0.9133], ["S", "2i", 0.1261, 0.7807, 0.1971], ["S", "2i", 0.1268, 0.543, 0.3305], ["S", "2i", 0.3686, 0.5193, 0.8976], ["S", "2i", 0.3702, 0.7327, 0.0278], ["S", "2i", 0.3723, 0.9556, 0.7275], ["S", "2i", 0.3753, 0.1028, 0.4391], ["S", "2i", 0.3747, 0.2196, 0.8069], ["S", "2i", 0.3753, 0.3836, 0.4767], ["S", "2i", 0.3765, 0.0178, 0.0863], ["S", "2i", 0.3756, 0.3215, 0.257], ["S", "2i", 0.3763, 0.4563, 0.67], ["S", "2i", 0.3756, 0.8163, 0.3804]], "relaxed_in": "r²SCAN", "before_relaxation": {"source": "a calculated one from the Materials Project", "space_group": "P1", "cell": {"a": 7.76, "b": 11.717, "c": 18.02, "alpha": 98.1, "beta": 90, "gamma": 90.11}, "sites": [["Bi", "1a", 0, 0, 0], ["Bi", "1a", 0.001, 0.1309, 0.5511], ["Bi", "1a", 0.0474, 0.1961, 0.3028], ["Bi", "1a", 0.1895, 0.6884, 0.0684], ["Bi", "1a", 0.2515, 0.7582, 0.8209], ["Bi", "1a", 0.2505, 0.8854, 0.3709], ["Bi", "1a", 0.4513, 0.1964, 0.3028], ["Bi", "1a", 0.4963, 0.9907, 0.9994], ["Bi", "1a", 0.5035, 0.1306, 0.5513], ["Bi", "1a", 0.7464, 0.7588, 0.8212], ["Bi", "1a", 0.7506, 0.9032, 0.3746], ["Bi", "1a", 0.7827, 0.6951, 0.0694], ["In", "1a", 0.0015, 0.3565, 0.9475], ["In", "1a", 0.0019, 0.0427, 0.7668], ["In", "1a", 0.0027, 0.4857, 0.6016], ["In", "1a", 0.2512, 0.5332, 0.4243], ["In", "1a", 0.2509, 0.8463, 0.6054], ["In", "1a", 0.2517, 0.4035, 0.7708], ["In", "1a", 0.2564, 0.3198, 0.1258], ["In", "1a", 0.5021, 0.4858, 0.6017], ["In", "1a", 0.5028, 0.044, 0.7669], ["In", "1a", 0.5028, 0.3604, 0.949], ["In", "1a", 0.5034, 0.5702, 0.2416], ["In", "1a", 0.7475, 0.3162, 0.1314], ["In", "1a", 0.7514, 0.5279, 0.4234], ["In", "1a", 0.7521, 0.4029, 0.7702], ["In", "1a", 0.7519, 0.8449, 0.6051], ["In", "1a", 0.9959, 0.5704, 0.2456], ["S", "1a", 0.0003, 0.7767, 0.9279], ["S", "1a", 0.0012, 0.2606, 0.8046], ["S", "1a", 0.0021, 0.5484, 0.7467], ["S", "1a", 0.0018, 0.8283, 0.7106], ["S", "1a", 0.0041, 0.398, 0.4574], ["S", "1a", 0.005, 0.1825, 0.1572], ["S", "1a", 0.0051, 0.964, 0.2865], ["S", "1a", 0.01, 0.4664, 0.0989], ["S", "1a", 0.2435, 0.9233, 0.0849], ["S", "1a", 0.2444, 0.7062, 0.2141], ["S", "1a", 0.2504, 0.491, 0.9147], ["S", "1a", 0.2518, 0.1098, 0.4439], ["S", "1a", 0.252, 0.2244, 0.9886], ["S", "1a", 0.2523, 0.3401, 0.6255], ["S", "1a", 0.2522, 0.4223, 0.2731], ["S", "1a", 0.253, 0.061, 0.6614], ["S", "1a", 0.2526, 0.6287, 0.5675], ["S", "1a", 0.2532, 0.9901, 0.8571], ["S", "1a", 0.495, 0.1772, 0.1578], ["S", "1a", 0.496, 0.9637, 0.2871], ["S", "1a", 0.4988, 0.3991, 0.4571], ["S", "1a", 0.4998, 0.665, 0.3799], ["S", "1a", 0.5, 0.771, 0.93], ["S", "1a", 0.5022, 0.2621, 0.8056], ["S", "1a", 0.5022, 0.8284, 0.7104], ["S", "1a", 0.5028, 0.5486, 0.7471], ["S", "1a", 0.5031, 0.8986, 0.5145], ["S", "1a", 0.5087, 0.4627, 0.0999], ["S", "1a", 0.7515, 0.7111, 0.2142], ["S", "1a", 0.7508, 0.9907, 0.8577], ["S", "1a", 0.7522, 0.0605, 0.6616], ["S", "1a", 0.7521, 0.1219, 0.4424], ["S", "1a", 0.7516, 0.34, 0.6248], ["S", "1a", 0.752, 0.4257, 0.2724], ["S", "1a", 0.752, 0.6267, 0.5666], ["S", "1a", 0.7526, 0.2244, 0.9927], ["S", "1a", 0.7529, 0.9264, 0.0853], ["S", "1a", 0.754, 0.4903, 0.9151], ["S", "1a", 0.9999, 0.6645, 0.383], ["S", "1a", 0.9999, 0.8989, 0.5146]]}}, "notes_on_the_results": {"notes": ["DFT reaches this structure both by itself and after a learned potential has taken the relaxation's first steps. No distortion of lower symmetry was looked for, except any that an order of spins or orbitals brings, so the crystal may be unstable against one.", "The crystal's relaxation began in space group P1 with 68 atoms in the primitive cell, and ended within 0.03 Å of the higher symmetry of space group P-1.", "Through its 4 to 8 S, each Bi shares faces with 0 to 2 Bi, edges with 2 to 4 Bi and 1 to 4 In, and corners with 1 to 4 Bi and 4 to 6 In. Through its 6 S, each In shares edges with 1 to 4 Bi and 4 to 6 In, and corners with 2 to 5 Bi and 1 to 3 In (In–S–In 123 to 179°).", "The formation energy is relative to rhombohedral Bi, tetragonal In and orthorhombic S₈.", "Another structure of this formula, one from the Materials Project in space group P1, is level with the crystal, and has nearly the same volume.", "No moments survive from a start with parallel spins.", "The band gap is indirect, from the zone-boundary point k = (0.5, 0, 0.5) to the zone-boundary point k = (0, 0.5, 0). The least direct gap lies at a point near k = (0.42, 0.43, 0.48). Here k is in the reciprocal axes of the conventional cell.", "Its band edges weren't searched for again with spin–orbit coupling, so its gap with that may be too wide."]}, "run_times": {"relaxation_and_ground_state": ["The learned potential PET-MAD, first guess at the structure, which DFT may not use (68 atoms): 19 s on 4 vCPUs (Intel Xeon).", "r²SCAN single point, 3 runs (68 atoms): from 12 s (4 k-points) to 57 s (8 k-points, spin-polarised) on 16 vCPUs (AMD EPYC), summing to 1.9 min.", "r²SCAN relaxation, 3 runs (68 atoms): from 67 s (4 k-points, 8 steps) to 2.7 min (30 k-points, 2 steps) on 16 vCPUs, summing to 5.9 min.", "r²SCAN single point with band energies, 3 runs (68 atoms, 8 k-points): from 94 s (bands at 30 k-points) to 3.0 min (bands at 51 k-points) on 16 vCPUs (AMD EPYC), summing to 7.2 min.", "r²SCAN+SOC single point with band energies (68 atoms, 4 k-points, bands at 14 k-points): 4.5 min on 16 vCPUs (AMD EPYC).", "Together these used 5.2 vCPU-hours."]}}